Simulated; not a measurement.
{"formula": "BeTe", "space_group": "F-43m", "property": "point defect", "of": {"defect": "Sb on Te's site"}, "method": {"name": "r²SCAN supercell at one k-point, searched from several starting structures in PBEsol, corrected for its size, and set against HSE06's band edges", "program": "VASP 6.6.1, with our DFT code for the band edges and the permittivity, and pydefect 0.10.1 for the correction", "known_error": "Twenty-four acceptors' levels were 0.26 eV from measured ones on average, and mostly too deep, and localised holes were up to 0.8 eV too deep; formation energies were 0.5 eV off for Schottky and Frenkel pairs, nearly all in halides, and a like calculation of neutral oxygen vacancies was 0.8 eV off."}, "notes": ["Charges from +1 to −1 were calculated, in a supercell of 54 atoms whose images lie 12.0 Å apart. There, at one mean-value k-point, away from Γ, VASP relaxed seven defect structures with PBEsol, and then, with r²SCAN, the best at each charge that the defect held. A relaxation stops, often at its first step in the second functional, once it is predicted to gain under 4 meV more in the first or 8 meV in the second, and that gain is counted. One that runs out of steps may have up to 50 meV left. The size correction (after Kumagai and Oba) uses a static permittivity of 8.2.", "The remaining notes are on the crystal's structure and ground state.", "The gap in r²SCAN is typically 20 to 30% too narrow, by our tests.", "With spin–orbit coupling a gap in r²SCAN is usually too narrow, so it needn't be nearer the real one than the gap without."], "caution": "Some of these results are doubtful; see the notes after them.", "values": {"host_band_gap_eV": 2.7, "stable_charges": [0, -1], "further_charges_may_be_stable": true, "transition_levels": [{"charges": "0/-1", "above_valence_band_eV": 0.8, "below_conduction_band_eV": 1.89}], "formation_energy_with_fermi_level_at_valence_band_top_eV": {"+1": 1.41, "0": 0.98, "-1": 1.78}, "formation_energy_with_fermi_level_in_mid_gap_eV": 0.43, "growth_for_these_energies": {"favours_the_defect": "most", "chemical_potentials_from_elements_at_0_K_eV": {"Sb": -0.01, "Te": -0.93}, "in_equilibrium_with": ["elemental Be", "solid BeSb₂ (structure by analogy)"]}, "unpaired_electrons": {"0": 1, "-1": 0}}, "structure": {"cell": {"a": 5.658}, "sites": [["Be", "4a", 0, 0, 0], ["Te", "4c", 0.25, 0.25, 0.25]], "relaxed_in": "r²SCAN", "starting_structure": "a calculated one from the Materials Project"}, "ground_state": {"method": "r²SCAN", "program": "our DFT code", "energy_above_hull_meV_per_atom": 0, "magnetic_order": "none"}, "notes_on_the_results": {"notes": ["Aligned by the mean electrostatic potential, HSE06's valence-band top lies 0.29 eV below r²SCAN's, and its conduction-band bottom 0.04 eV above r²SCAN's, whose gap is 2.37 eV with the supercell's settings. These values leave out spin–orbit coupling, which narrows the ground state's gap by 0.29 eV. Unless it is said below, a deep level stays put while those edges move, so its depth changes by that edge's shift.", "At the level (0/−1) the hole is localised on a single Sb (one with 4 Be neighbours), though it is at the point of spreading. Its energy is taken from the orbital that it empties, in the distorted cell with that orbital filled, since r²SCAN would spread it out, and moves with the valence-band top from r²SCAN to HSE06. In our tests holes that spread this far over their neighbours came out 0.2 to 0.3 eV too deep in a cell of the usual size. It isn't known whether the defect can turn positive, since no starting structure put a second hole into the first one's distortion.", "At a charge of −1, it has 4 Be at 2.39 Å, where Te had 4 Be at 2.45 Å. At a charge of 0 the defect has the localised hole. 29% of its orbital is on one Sb, with 20% in all on two Te and 15% in all on two Be nearby. The Sb's 4 bonds to Be, of 2.39 Å, lengthen by between 0.00 and 0.13 Å.", "The following capture's numbers are only for information, and aren't settled, since the carrier is loosely trapped, and in GaN such a one's emission came out 0.8 eV too low. At a charge of 0 the defect can capture an electron from the conduction-band bottom, which frees 1.89 eV. The atoms then move, by 1.5 amu^½ Å in mass-weighted distance, and give 0.24 eV to phonons, so the emission peaks at 1.66 eV. Of that relaxation, 0.05 eV is the correction for the cell's size, mostly for the ions' polarisation beyond it. The motion and its forces are only those within the cell. By the forces that set off that motion, the phonons' mean energy is 55 meV, and so the Huang–Rhys factor is 4.3. That makes the band 0.27 eV wide at half its height in the cold, and 0.30 eV at 300 K. The two states' parabolas cross 2.9 eV up, which is the classical barrier to capture without light. Any error in HSE06's gap passes into these energies.", "With the Fermi level less than 0.92 eV below the conduction-band bottom its energy is below zero, so it would form until it had pushed the Fermi level back.", "At a charge of +1, where it isn't stable, the last carriers may be the band's own, which only so small a cell holds near the defect. Only the nearest neighbours are listed, so longer bonds may be left out. HSE06 often makes so wide a gap too narrow, by a few tenths of an eV or, in the widest, by over 2 eV, so levels may lie further from one edge or both than is given, and one just inside the true gap may be missed. The edges' error also passes into the formation energies of charged states, and of those with a shallow or localised carrier."]}, "run_times": {"this_property": ["Our DFT code, r²SCAN single point (2 atoms, 6×6×6 k-mesh): 3 s on 4 vCPUs (Intel Xeon).", "Our DFT code, HSE06 single point (2 atoms, 6×6×6 k-mesh): 4 s on 16 vCPUs (Intel Xeon).", "Our DFT code, r²SCAN single point with band energies (2 atoms, 7×7×7 k-mesh, bands at 4 k-points): 6 s on 4 vCPUs (Intel Xeon).", "Our DFT code, r²SCAN DFPT Γ-point phonons, permittivity and Born charges with their ground state (2 atoms, 6×6×6 k-mesh, 6×6×6 k-mesh for the density and further k-points of its own for the field's response): 9 s on 4 vCPUs (Intel Xeon).", "pydefect, finite-size charge corrections, 12 runs: 2 to 3 s each on 4 vCPUs (AMD EPYC), summing to 28 s.", "Its runs, timed or not, include those on the perfect crystal, and any on an element, but not those behind its hull of competing phases."]}}